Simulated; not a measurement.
{"formula": "PaU3S4", "space_group": "R-3m", "property": "band gap", "method": {"name": "HSE06, without phonons or spin–orbit coupling", "program": "dft", "known_error": "In our tests HSE06 left no gap in two magnets that are measured to have one of about 1 eV or more."}, "notes": ["The calculation keeps the crystal's symmetry, so it could miss a gap that needs orbitals or charges to order, or atoms to pair.", "The remaining notes are on the crystal's structure and ground state.", "Few compounds of Pa have been made, so a missing competing phase is likelier than usual.", "A partly filled 5f shell has several states in r²SCAN, and a calculation can end in one that is up to 0.1 eV per atom above the lowest, with another gap and another ranking of the magnetic orders. In our tests, r²SCAN's volumes for metals with moments on uranium, plutonium or americium ran from 6% too small to 15% too large. An order of the 5f electrons can distort a crystal far more here than it really does: in our tests it strained a cubic one by 3.5%.", "The ground state's moments on protactinium and uranium are the spins alone, without the orbital moments that spin–orbit coupling brings. The real moments on protactinium and uranium, and their order, may be quite different, and in many such metals they vanish.", "DFT can miss strong correlation in the 5f bands of protactinium and uranium, so the real states at the Fermi level may be quite different.", "r²SCAN can give a metal moments that are too large, or that the real one lacks, and can choose the wrong order."], "caution": "Some of these results are doubtful; see the notes after them.", "structure": {"cell": {"a": 7.596, "c": 10.284}, "sites": [["Pa", "3a", 0, 0, 0], ["U", "9e", 0.5, 0, 0], ["S", "3b", 0, 0, 0.5], ["S", "9d", 0.5, 0, 0.5]], "relaxed_in": "r²SCAN", "starting_structure": "a calculated one from the Alexandria database"}, "values": {"band_gap_eV": 0.0}, "ground_state": {"method": "r²SCAN", "program": "dft", "energy_above_hull_meV_per_atom": 0, "band_gap_eV": 0.0, "band_gap_with_spin_orbit_eV": 0.0, "magnetic_order": "ferromagnetic"}, "notes_on_the_results": {"notes": ["Neither spin has a gap at the Fermi level in HSE06.", "HSE06's state is the lower of two that were found with the d or f orbitals filled differently, by 1 meV per atom.", "The remaining notes are on the crystal's structure and ground state.", "The crystal's relaxation began in space group Pm-3m with 8 atoms in the primitive cell, and didn't keep that symmetry."]}, "run_times": {"this_property": ["HSE06 single point with band energies, 2 runs (8 atoms, 108 k-points, bands at 9 k-points, spin-polarised): 6.0 to 34 min each on 16 vCPUs (Intel Xeon).", "PBEsol+U single point, 5 runs (8 atoms, 3×3×3 k-mesh, spin-polarised): 8 s to 1.7 min each on 4 vCPUs (Intel Xeon), summing to 4.0 min.", "PBEsol+U search for the lowest filling of the orbitals (8 atoms, 3×3×3 k-mesh, spin-polarised, light settings): 27 s on 4 vCPUs (Intel Xeon).", "HSE06 single point with band energies, with its SCF unconverged, 4 runs (8 atoms, 108 k-points, bands at 9 k-points, spin-polarised): 2.0 to 4.4 min each on 16 vCPUs (Intel Xeon), summing to 11 min.", "Together these used 14 vCPU-hours."]}}